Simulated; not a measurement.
{"formula": "Ba3H2As4O14", "space_group": "C2/c", "property": "Bader charges", "method": {"name": "r²SCAN, with Bader's analysis of the density", "program": "our DFT code", "known_error": "In our tests on over 100 crystals, our DFT code's and VASP's mean charges of an element differed by 0.01 e in the median, and by about 0.3 e at most, in perchlorates, where our DFT code's match a calculation with all the electrons."}, "notes": ["A Bader charge is not an oxidation state: in a salt it's usually smaller, and in an alloy it also counts how the atoms share the space.", "Our own script averages the atoms' charges, and gives any maximum of the density on a bond between two like atoms of a non-metal or metalloid to those atoms.", "The remaining notes are on the crystal's structure and ground state.", "The gap in r²SCAN is typically 20 to 30% too narrow, by our tests."], "values": {"mean_charges_e": {"Ba": 1.7, "H": 0.65, "As": 2.78, "O": -1.25}, "mean_basin_volumes_Å3": {"Ba": 24.7, "H": 1.4, "As": 8.0, "O": 17.0}}, "structure": {"cell": {"a": 12.058, "b": 8.358, "c": 14.387, "beta": 106.61}, "sites": [["Ba", "4e", 0, 0.1131, 0.25], ["Ba", "8f", 0.2292, 0.4926, 0.4499], ["H", "8f", 0.2449, 0.2388, 0.774], ["As", "8f", 0.013, 0.2238, 0.5372], ["As", "8f", 0.1639, 0.4594, 0.6919], ["O", "8f", 0.034, 0.4107, 0.6078], ["O", "8f", 0.0637, 0.0757, 0.6155], ["O", "8f", 0.0936, 0.2396, 0.4605], ["O", "8f", 0.1288, 0.2429, 0.0099], ["O", "8f", 0.1472, 0.371, 0.2465], ["O", "8f", 0.1859, 0.3165, 0.7832], ["O", "8f", 0.2276, 0.051, 0.3565]], "relaxed_in": "r²SCAN", "starting_structure": "a calculated one from the Materials Project"}, "ground_state": {"method": "r²SCAN", "program": "our DFT code", "energy_above_hull_meV_per_atom": 9, "magnetic_order": "none"}, "run_times": {"this_property": ["Our DFT code, r²SCAN single point with Bader charges (46 atoms, 60 k-points): 30 s on 16 vCPUs (AMD EPYC)."]}}